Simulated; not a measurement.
{"formula": "Zr3Ni6Si2", "space_group": "Im-3m", "property": "electric field gradients and quadrupole couplings", "method": {"name": "r²SCAN", "program": "our DFT code", "known_error": "In our tests on 74 crystals, none a known magnet or with a U, 83 quadrupole couplings lay typically 10% from the measured ones, but small ones can be far off, and in four salts with nearly degenerate d orbitals Fe's Mössbauer splittings were mostly 1.6 to 3 times too large."}, "notes": ["The gradients are for atoms at rest. Vzz is the tensor's principal value of largest size. A coupling is the size of eQVzz/h, for the isotope's tabulated quadrupole moment Q (Stone, IAEA, INDC(NDS)-0833, 2021).", "The gradient at Ni is less sure than the known error says. In our repeats of gradients over 0.3 × 10²¹ V/m² that passed our other checks, our DFT code's and VASP's sizes differed by over a quarter at 17 of 48 sites of Ni and 12 of 44 of Ir, against 4% of all others.", "The gradients are those of the magnetic state, whose order, uneven filling of the orbitals or slight distortion can give a site a gradient or an asymmetry that the structure's symmetry forbids. Where it makes a site's atoms differ, the largest is given. An NQR line leaves out the hyperfine field of that order, which would split it."], "caution": "Some of these results are doubtful; see the notes after them.", "structure": {"cell": {"a": 8.435}, "sites": [["Zr", "12e", 0.2809, 0, 0], ["Ni", "24h", 0, 0.3357, 0.3357], ["Si", "8c", 0.25, 0.25, 0.25]], "relaxed_in": "r²SCAN", "starting_structure": "a calculated one from the Alexandria database"}, "values": {"sites": {"Zr": {"Vzz_1e21_V_per_m2": 1.46, "asymmetry": 0.0, "isotope": "91Zr", "quadrupole_coupling_size_MHz": 6.2, "highest_NQR_line_MHz": 1.86}, "Ni": {"Vzz_1e21_V_per_m2": -1.33, "asymmetry": 0.72, "Vzz_axis": "along ⟨110⟩", "isotope": "61Ni", "quadrupole_coupling_size_MHz": 5.22, "highest_NQR_line_MHz": 2.82}, "Si": {"Vzz_1e21_V_per_m2": 1.87, "asymmetry": 0.0}}}, "ground_state": {"method": "r²SCAN", "program": "our DFT code", "energy_above_hull_meV_per_atom": 10, "magnetic_order": "ferromagnetic", "kind_of_order_is_decided_in_this_method": false}, "notes_on_the_results": {"notes": ["By Löwdin's projections, Ni's d orbitals hold 8.83 electrons, and dxy + dx²−y² − (dxz + dyz)/2 − dz² is +0.04, with z along the axis of Vzz. These counts move charge from anions to cations, so they compare only between sites with like neighbours, and to about 0.03 electron. A positive imbalance makes Vzz more positive, but uneven p orbitals, which aren't counted, often outweigh it.", "At Zr and Si, a coarser mesh of k-points may change the gradient by up to a quarter, or by 0.04 × 10²¹ V/m² where it is small.", "The remaining notes are on the crystal's structure and ground state.", "The magnetic order is undecided, since the lowest states are too close to rank with confidence. DFT often gives a metal weak moments that the real one lacks, so this one's may not be real."]}, "run_times": {"this_property": ["Our DFT code, r²SCAN single point with electric field gradients, 2 runs (22 atoms, spin-polarised): 33 s (9×9×9 k-mesh) and 49 s (7×7×7 k-mesh) on 16 vCPUs.", "Our DFT code, r²SCAN single point (22 atoms, 7×7×7 k-mesh, spin-polarised): 23 s on 16 vCPUs (AMD EPYC).", "Together these used 28 vCPU-minutes."]}}